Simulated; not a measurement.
{"formula": "CoMnFeS4", "space_group": "P4_122", "property": "magnetic ground state among collinear orders", "method": {"name": "r²SCAN", "program": "dft", "known_error": "On metals of V to Ni other than oxides and halides in our tests, it told rightly whether a magnet has a net moment or is an antiferromagnet in 82 of 96, made strong magnets' net moments 14% too large on average, and gave moments to 13 of 22 that have no magnetic order. Its competing phases and elements may have used any of our builds. Put on one zero, their energies agreed within 0.13 meV per atom in nine of ten, but about one magnetic run in fifty ended in another state."}, "notes": ["The moments are spins alone, and a site's is that within a sphere whose radius is about 0.4 of its atom's shortest bond.", "A label such as S1 counts that element's sites, in the structure's order.", "Moments that are too large can reverse the polarisation's sign, as they do in iron.", "In our tests r²SCAN made most magnetic metals' net moments too large, a few by over half. A weak moment can be several times too large, and even a large one may not be real.", "Without a U, r²SCAN can turn an insulating sulfide or selenide with moments into a metal, as r²SCAN did GaV₄S₈ in our tests, though most such metals had no gap in HSE06 either."], "caution": "Some of these results are doubtful; see the notes after them.", "values": {"magnetic_order": "ferrimagnetic", "kind_of_order_is_decided_in_this_method": true, "net_moment_μB_per_formula_unit": 5.19, "magnetisation_T": 0.51, "site_moments_μB": {"Co": -2.05, "Mn": 3.64, "Fe": 3.45, "S1": -0.05}, "spin_polarisation_at_fermi_level_percent": -20, "list_of_orders": [{"order": "the ground state's order (spins opposed in none of the Fe–Fe pairs at 3.46 Å, none of the Fe–Mn pairs at 3.48 Å and all of the Co–Mn pairs at 4.08 Å)", "energy_meV_per_magnetic_atom": 0}, {"order": "spins opposed in none of the Fe–Fe pairs at 3.46 Å, half of the Fe–Mn pairs at 3.48 Å and half of the Co–Mn pairs at 4.08 Å", "energy_meV_per_magnetic_atom": 59}, {"order": "spins opposed in half of the Fe–Fe pairs at 3.46 Å, 1/4 of the Fe–Mn pairs at 3.48 Å and 3/4 of the Co–Mn pairs at 4.08 Å", "energy_meV_per_magnetic_atom": 66}, {"order": "spins opposed in all of the Fe–Fe pairs at 3.46 Å, half of the Fe–Mn pairs at 3.48 Å and all of the Co–Mn pairs at 4.08 Å", "energy_meV_per_magnetic_atom": 73}, {"order": "Co and Mn opposed to Fe (spins opposed in none of the Fe–Fe pairs at 3.46 Å, all of the Fe–Mn pairs at 3.48 Å and none of the Co–Mn pairs at 4.08 Å)", "energy_meV_per_magnetic_atom": 100}, {"order": "Co and Fe opposed to Mn (spins opposed in none of the Fe–Fe pairs at 3.46 Å, all of the Fe–Mn pairs at 3.48 Å and all of the Co–Mn pairs at 4.08 Å)", "energy_meV_per_magnetic_atom": 168}]}, "structure": {"cell": {"a": 6.972, "c": 9.841}, "sites": [["Co", "4c", 0.2477, 0.2477, 0.375], ["Mn", "4a", 0, 0.2536, 0], ["Fe", "4b", 0.5, 0.2539, 0], ["S", "8d", 0.0121, 0.25, 0.7537], ["S", "8d", 0.2503, 0.4948, 0.9962]], "relaxed_in": "r²SCAN", "starting_structure": "a calculated one from the Open Quantum Materials Database"}, "ground_state": {"method": "r²SCAN", "program": "dft", "energy_above_hull_meV_per_atom": 60}, "notes_on_the_results": {"notes": ["By their coarse meshes of k-points, the list's energies can be several meV off.", "The polarisation is averaged over about 0.1 eV, and is negative since it favours the minority spin.", "Spins are parallel out to 3.51 Å, and opposed in all of the Co–Mn pairs at 4.08 Å and in all of the Co–Fe pairs at 4.09 Å.", "This is the lowest state found from 53 collinear starts. The list's distances and energies, per Co or Mn or Fe atom, are from rougher runs with fewer k-points, on the structure relaxed from parallel spins. Some spins of a parallel start turned over by themselves, so there is no relaxed parallel state to compare with. The list leaves out further states, from +79 up."]}}